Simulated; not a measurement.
{"fragment": "Mo(N(CH3)2)4", "formula": "MoC8H24N4", "covered_by": "NH*, 8 in the cell, or 4.6 a nm²", "face": "Mo(110)", "about": "Part of a network of reactions for the thermal atomic layer deposition of Mo on itself. The slab was cut from the crystal at rev-vdW-DF2's lattice (a = 3.149 Å), and is 6.7 Å thick, with its lowest 50% of atoms held. In rev-vdW-DF2's tests of this slab with Cl, CO and an adatom, a finer k-mesh than the energies' moved an energy of adsorption by up to 0.03 eV (1.5%), a wider cell (where the site was the same) by 0.02 eV (0.8%), and more held layers by 0.02 eV (0.9%), where the percentages are of those energies' mean size. ", "method": "Plane-wave PAW DFT in our DFT code. rev-vdW-DF2 made the structures and vibrations, from starts that learned potentials proposed, and r²SCAN+rVV10, optB88-vdW and RPBE are single points on those structures. optB88-vdW is close kin to rev-vdW-DF2, so their agreement shows little. RPBE has no dispersion, so it binds large fragments too weakly, to the slab and to each other. A star marks what is adsorbed. Energies are electronic, with no zero-point energy unless they say so. PET-MAD ran with D3 dispersion. The slab is Mo100, with its lowest 50 atoms held, in a cell of 1.75 nm² by 25 Å, with a dipole correction. Its k-mesh is 2×2 shifted for structures and 3×3 for energies, which are extrapolated from a Gaussian smearing of 0.2 eV. Each energy had a search for lower electronic states. rev-vdW-DF2's also tested for a magnet, and the other methods have spin only where it found one. In a bond or a structure the slab's atoms are marked (s) and the layer's (l), and z is from the slab's highest atom under the layer alone. Atoms count as bonded within 1.22 times the sum of their covalent radii plus 0.1 Å, and hollows of different stacking aren't told apart. Wavenumbers are with the slab held still, so by the reduced mass the stretch of a bond to one of its atoms is too low, by up to about half where that atom is much the lighter. The layer is held still too, so the stretch of a heavy atom's bond to one of its light atoms can be several times too low. The layer's copies are spectators, and whatever the equation names is added to them. Every structure has that same count, which stay whole on the slab but are arranged anew, and its energy is taken against the layer alone, as its own search arranged it, which needn't be the lowest way. What is added can squeeze the spectators into the rest of a small cell, which can cost more than on a wide face at this coverage. Only a metal atom that is added, bare or in a complex, may bond to spectators, and not if one of its ligands is their like. Any other bond to one counts as another species, and so as another step. Whether such a layer would form, or last at a process's temperature, isn't tested here.", "the_layer_alone_in_rev-vdW-DF2": {"copies_by_their_bonds": {"N to 3 Mo": 6, "N to 4 Mo": 2}}, "known_errors": ["Against 9 binding energies of H, O and small molecules on Ru, Rh and Ir, derived from measurements, the mean absolute error was 0.33 eV (29% of the mean size) in rev-vdW-DF2, 0.49 (43%) in r²SCAN+rVV10, 0.33 (29%) in optB88-vdW and 0.29 (25%) in RPBE. In rev-vdW-DF2, all of them were too strong. RPBE's error is mostly that of NH₃ and two alkanes, which it binds too weakly or not at all. In rev-vdW-DF2, 7 differences between them of over 0.2 eV (0.61 on average) were 25% off, and 100% had the right sign. So rev-vdW-DF2 missed our pass mark (0.2 eV and 25%, with differences under 50% off and 85% right in sign). Trends between faces are barely tested. No measured case had a halogen, a precursor or a large ligand, or was on Mo or a compound.", "In all 26 whole reactions that were checked against tabulated enthalpies (of metal halides, carbonyls and RuO₄), all four methods put the way from the gaseous precursor to the film too far uphill, by a mean 1.6 to 1.9 eV a molecule (47% to 57% of the mean size). Their spread doesn't show this error, and how it's shared among the steps is unknown.", "That check is of clean faces. Among spectators only two values were checked, water's binding among O on Ru and CO's barrier to burning among O on Rh (with 0.44 of a layer, against the measured 0.5), and the mean absolute error was 0.18 eV (20% of the mean size) in rev-vdW-DF2, 0.33 (37%) in r²SCAN+rVV10, 0.18 (21%) in optB88-vdW and 0.27 (30%) in RPBE. These are too few for a pass.", "A lower arrangement may exist. A fragment that is no step's reactant has seldom had such a start.", "Of 161 random states and tops on covered faces, a search twice as long from another seed found one lower by over 0.1 eV for 29 (18%), by 1.12 eV at most, and only a higher one for 25. It found one for 1 of the 2 that had none.", "In 14 random cases with no spin in the narrower cells, VASP's r²SCAN+rVV10 gave the saddles' heights over their two ends within 0.008 eV of this program's on average (1.0% of their mean size), and 0.04 eV at worst."], "search": "The learned potential PET-MAD relaxed 56 starts, and then 32 changes to the lowest. The starts brought the free molecule down onto the layer or into a hole in it, or took its poses from the clean face, so a lower form may lie behind a barrier. Another learned potential relaxed the lowest again. DFT relaxed 4 of the proposed structures.", "reaction": "Mo(N(CH3)2)4(g) → Mo(N(CH3)2)4*", "its_energy_eV": {"covered": {"rev-vdW-DF2": -2.92, "r²SCAN+rVV10": -3.17, "optB88-vdW": -2.93, "signs": "differ, but only by RPBE's"}, "clean": {"rev-vdW-DF2": -4.01, "r²SCAN+rVV10": -4.4, "optB88-vdW": -3.98, "RPBE": -0.48}}, "rise_from_the_clean_face_eV": {"rev-vdW-DF2": 1.09, "r²SCAN+rVV10": 1.24, "optB88-vdW": 1.05, "signs": "agree"}, "entrance": "PET-MAD pressed the molecule through the layer onto the slab and lifted it off in several ways, and DFT relaxed only the highest point of the lowest one or two, with the height of its centre held and springs that keep its bonds from stretching far, which can raise it. A point whose layer then moved by over 0.8 Å is passed over, so the easiest way in may be lower. It lay 3.8 Å from the slab, and at -0.42 eV against the free molecule in rev-vdW-DF2. So no clear barrier over the gas was seen, but the potential may hide one further in. The layer moved by up to 0.4 Å in that relaxation, so a point further in may lie higher.", "in_rev-vdW-DF2": {"bonded": "Mo to 3 Mo; N to 1 Mo (×3)", "bonded_on_the_clean_face": "Mo to 4 Mo; N to 1 Mo (×3)", "bonds_to_the_slab_Å": {"Mo1–Mo(s)": [2.64, 2.88, 2.88], "N6–Mo(s)": [2.23], "N15–Mo(s)": [2.23], "N24–Mo(s)": [2.19]}, "own_bonds_Å": {"Mo1–N6": 2.1, "C2–N6": 1.47, "N6–C7": 1.48, "Mo1–N15": 2.1, "C11–N15": 1.48, "N15–C16": 1.47, "Mo1–N24": 2.2, "C20–N24": 1.47, "N24–C25": 1.47, "Mo1–N33": 2.05, "C29–N33": 1.46, "N33–C34": 1.45}, "bader_charge_e": -0.7, "bader_charges_e": {"Mo1": 1.33, "C2": 0.29, "N6": -1.09, "C7": 0.29, "C11": 0.29, "N15": -1.09, "C16": 0.29, "C20": 0.27, "N24": -1.07, "C25": 0.27, "C29": 0.33, "N33": -1.03, "C34": 0.35}, "work_function_eV": {"the_layer_alone": 3.69, "with_it": 2.93}, "wavenumbers_cm-1": "47 60 63 90 102 109 117 129 146 159 167 172 183 202 204 216 223 226 234 248 254 262 265 280 291 296 320 327 332 339 348 399 458 459 461 504 515 519 524 892 893 895 923 978 989 990 1021 1025 1041 1043 1052 1074 1080 1082 1090 1096 1103 1106 1126 1164 1171 1174 1205 1325 1344 1354 1356 1372 1373 1376 1381 1393 1395 1396 1396 1401 1407 1410 1414 1416 1425 1428 1434 1445 1449 1458 1461 2547 2552 2734 2737 2827 2837 2853 2861 2863 2865 2882 2886 2903 2904 2923 2924 2979 2979 3031 3042 3048 3051 3055 3101", "to_the_nearest_spectators_Å": ["H3–N(l) 2.37", "H8–H(l) 2.53", "H12–H(l) 2.53"], "structure_Å": "Mo1 0.00 0.00 2.35; C2 -0.70 2.96 2.84; H3 -1.71 2.63 2.57; H4 -0.56 3.99 2.42; H5 -0.61 3.05 3.94; N6 0.32 2.07 2.28; C7 1.59 2.47 2.91; H8 1.75 3.55 2.76; H9 2.45 1.96 2.44; H10 1.58 2.24 3.99; C11 -1.79 -2.33 2.90; H12 -2.75 -2.85 2.75; H13 -1.01 -2.96 2.44; H14 -1.58 -2.24 3.99; N15 -1.84 -1.00 2.28; C16 -3.03 -0.34 2.84; H17 -3.95 -0.83 2.41; H18 -3.06 0.72 2.56; H19 -3.08 -0.46 3.93; C20 1.76 -2.68 2.62; H21 2.58 -3.24 2.07; H22 2.01 -2.84 3.69; H23 0.80 -3.15 2.40; N24 1.79 -1.27 2.22; C25 3.11 -0.76 2.62; H26 3.34 -0.94 3.69; H27 3.91 -1.34 2.07; H28 3.23 0.30 2.41; C29 -0.84 0.58 5.17; H30 -1.57 1.10 4.54; H31 -1.40 -0.12 5.83; H32 -0.38 1.33 5.84; N33 0.17 -0.12 4.39; C34 1.07 -0.77 5.32; H35 0.52 -1.48 5.98; H36 1.86 -1.32 4.82; H37 1.54 -0.03 6.00; Mo(s) -1.51 -0.89 0.07; Mo(s) 1.20 -0.85 0.16; Mo(s) 0.34 1.73 0.07; N(l) -3.69 2.61 1.27; H(l) 2.75 5.82 2.22; H(l) -4.56 -4.53 2.22"}, "doubts": ["Some of these results are doubtful; see the notes after them."], "notes_on_the_results": {"doubts": ["In rev-vdW-DF2 1 of 4 starts of Mo(N(CH3)2)4* on the clean face didn't stay as they were. The lowest of those became Mo(N(CH3)2)3* + N(CH3)2*, 0.15 eV above the given state, which may be short-lived."]}, "run_times": ["a search for a fragment's layers with the learned potential PET-MAD (158 atoms): 1,638 s on 16 vCPUs (AMD EPYC).", "anneals by molecular dynamics, and relaxations with a learned potential, and not DFT (116 atoms): 90 s on one shared H100.", "relaxations with a learned potential, and not DFT, 2 runs (116 to 153 atoms): 1 to 3 s each on one shared H100.", "rev-vdW-DF2 relaxation of a slab in our DFT code, 8 runs (116 to 153 atoms): 128 to 2,555 s each on 16 vCPUs (AMD EPYC, Intel Xeon).", "rev-vdW-DF2 single point on a slab in our DFT code, with a search for lower electronic states, 4 runs (116 atoms): 83 to 622 s each on 16 vCPUs (AMD EPYC, Intel Xeon).", "a search for a fragment's poses with the learned potential PET-MAD (137 atoms): 849 s on 16 vCPUs (AMD EPYC).", "a search for a fragment's poses among spectators with the learned potential PET-MAD (153 atoms): 1,274 s on 16 vCPUs (AMD EPYC).", "r²SCAN+rVV10 single point on a slab in our DFT code, with a search for lower electronic states, 3 runs (116 to 153 atoms): 386 to 518 s each on 16 vCPUs (AMD EPYC).", "optB88-vdW single point on a slab in our DFT code, with a search for lower electronic states, 3 runs (116 to 153 atoms): 137 to 421 s each on 16 vCPUs (AMD EPYC, Intel Xeon).", "RPBE single point on a slab in our DFT code, with a search for lower electronic states, 3 runs (116 to 153 atoms): 105 to 134 s each on 16 vCPUs (AMD EPYC, Intel Xeon).", "a run of our DFT code that needed more memory, 2 runs (116 to 153 atoms): 271 to 348 s each on 16 vCPUs (AMD EPYC).", "rev-vdW-DF2 single point on a slab in our DFT code, with a search for lower electronic states, 3 runs (116 to 153 atoms): 270 to 783 s each on 32 vCPUs (AMD EPYC, Intel Xeon).", "rev-vdW-DF2 force constants of an adsorbate by finite differences in our DFT code, 7 runs (153 atoms): 1,082 to 5,128 s each on 16 vCPUs (AMD EPYC, Intel Xeon).", "rev-vdW-DF2 relaxation with a molecule's height held in our DFT code, with the learned potential PET-MAD choosing the steps, 2 runs (153 atoms): 1,241 to 9,234 s each on 16 vCPUs (AMD EPYC, Intel Xeon).", "r²SCAN+rVV10 single point on a slab in our DFT code, with a search for lower electronic states (153 atoms): 593 s on 32 vCPUs (Intel Xeon).", "optB88-vdW single point on a slab in our DFT code, with a search for lower electronic states (153 atoms): 611 s on 32 vCPUs (Intel Xeon).", "RPBE single point on a slab in our DFT code, with a search for lower electronic states (153 atoms): 379 s on 32 vCPUs (AMD EPYC)."]}